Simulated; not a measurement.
{"formula": "Pd7Sn", "space_group": "Fm-3m", "property": "optical response and colour of a metal", "method": {"name": "r²SCAN", "program": "dft", "known_error": "In our tests on 21 metals, its reflectance near 633 nm missed the measured one by 4 percentage points in the median, but by 19 to 28 in copper, TiN and AuAl₂, and in an earlier test by 38 in VN."}, "notes": ["The spectrum is that of independent particles, without local fields or spin–orbit coupling. The free electrons' damping isn't calculated, but taken as 0.1 eV. The transitions between bands are smeared by 0.1 eV, and their lifetimes, which would smooth peaks and dips, are left out.", "A reflectance is a flat surface's at normal incidence, and the colour is that of its mirror reflection in daylight. They and ε are means over polarisations. The film is free-standing and has that mean ε, and the sunlight is AM1.5G. The sphere is far smaller than the wavelength, and a value for a range is a mean over photon energy.", "The lowest plasmon is taken as the first energy at which ε₁ rises through zero with an ε₂ under 2, or under 5 if that zero is sharp."], "structure": {"cell": {"a": 7.908}, "sites": [["Pd", "4a", 0, 0, 0], ["Pd", "24d", 0, 0.25, 0.25], ["Sn", "4b", 0.5, 0.5, 0.5]], "relaxed_in": "r²SCAN", "starting_structure": "a calculated one from the Alexandria database"}, "values": {"unscreened_plasma_energy_of_free_electrons_eV": 3.59, "lowest_plasmon_eV": null, "interband_onset_eV": null, "reflectance_percent": {"450 nm": 55, "550 nm": 65, "633 nm": 67, "650 nm": 68}, "permittivity_at_633_nm": {"ε1": -12, "ε2": 20}, "interband_ε2": {"0.5 eV": 167, "0.75 eV": 74, "1 eV": 45, "1.25 eV": 41, "1.5 eV": 30, "2 eV": 19, "3 eV": 12, "5 eV": 6.8}, "plasmonic_quality_−ε1/ε2_at_633_nm": 0.59, "colour_CIELAB": {"L*": 84, "a*": 1, "b*": 8, "C*": 8}, "sunlight_absorbed_by_an_opaque_piece_percent": 32, "daylight_through_a_10_nm_film_percent": 26, "absorption_of_a_small_sphere_in_water_um2_per_um3": {"400 to 700 nm": 18, "700 to 1350 nm": 3.8}, "mean_interband_ε2_from_800_to_2500_nm": 63}, "ground_state": {"method": "r²SCAN", "program": "dft", "energy_above_hull_meV_per_atom": 10, "magnetic_order": "none"}, "notes_on_the_results": {"notes": ["The DFT code found the electrons' ground state again for the spectrum, with its own PAW datasets, at the structure that an earlier build had relaxed. The spectrum's ε₁ includes, at each photon energy, the part from the empty bands above those that are summed, and from the atoms' cores where their datasets allow that.", "The mean ε₁ first rises through zero at 0.30 eV, but with an ε₂ of 178 that is too damped to count as a plasmon. The mean ε has no plasmon up to 24 eV.", "The mean ε₂ of the transitions between bands is already over 1 at 0.3 eV, the lowest energy that is looked at, so no onset is given.", "The absorption of a small sphere of it in water has no strong, clear peak between 0.5 and 5 eV, but rises to 65 μm² per μm³ by 5 eV. The sphere's plasmon needs ε₁ near −3.5 and a small ε₂."]}, "run_times": {"this_property": ["r²SCAN single point with independent-particle optics (8 atoms, 8×8×8 k-mesh, 75 empty bands, k·p interpolation between the k-points): 24 s on 16 vCPUs (Intel Xeon)."]}}